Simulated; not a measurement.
{"formula": "C4H8Cl2CoO2", "space_group": "C2/c", "property": "lattice thermal conductivity", "of": {"temperature_K": 300}, "method": {"name": "the phonons' Boltzmann equation with three-phonon, four-phonon and isotope scattering but none by spins, and wave-like tunnelling between branches, on forces from r²SCAN+rVV10", "program": "The DFT code, and phono3py 4.13, with our own scripts for the force constants, the four-phonon rates and the isotopes' scattering", "known_error": "In our test of r²SCAN near 300 K on 7 crystals with such strongly damped phonons, it was typically a factor of 1.4 from the measured value, and mostly too low. None of those was a metal or a magnet, or held hydrogen. Our first tests had four-phonon rates from the quartic constants alone. With this record's method, on r²SCAN's or r²SCAN+rVV10's forces from the DFT code, 68 crystals' conductivities near 300 K lay a median of 12% above their measured values, and missed them by a factor of 1.3 on average. Most of those have no molecular ion."}, "notes": ["The conductivity is a mean over directions, for the perfect lattice as it is at 0 K, whether or not that survives to this temperature.", "The force constants were fitted to the forces in 70 randomly displaced supercells, with Born charges found by perturbation theory with PBEsol+U, on the crystal as relaxed in that, with a U of 3.32 eV on Co.", "The forces are those of the ferromagnetic state that was calculated, at 0 K. Heat that the spins carry is left out, and so is their scattering of phonons. That scattering would lower the lattice's part, above all where the spins are disordered. In our test at 300 K, MnF₂, MnO and MnTe, and NiO and Fe₂O₃ with a U, came out at 0.7 to 1.4 times their measured conductivities, but Cr₂O₃ at 3.4 times.", "The strongest bonds set the cubic forces' share, which says little of a loosely held atom.", "The carriers' medians are weighted by the heat that each mode carries, and that of the free path needn't be the product of the other two. These medians follow whichever modes still carry the heat, so more scattering can raise them.", "Branches are counted from the lowest at each wavevector.", "The phonons' mesh has 150 wavevectors, and a listed mode's share of the heat is that of all its equivalent wavevectors together. The modes nearest Γ also stand for the longer waves that the mesh misses, so their shares, and those of the lowest frequencies, depend on the mesh. The four-phonon rates are sampled at random, so the lifetime and share of a mode that is scattered mostly that way can be far off.", "Tunnelling between branches is in the conductivity, and is left out of the shares of the heat and of the medians.", "Hydrogen's zero-point motion is large, and its effect on the force constants is left out. In our test, r²SCAN gave LiH 1.5 times its measured conductivity, and NaH 3 times a pressed pellet's.", "An element's sites are numbered in the order in which the structure lists them.", "The heat capacity and the diffusivity too are the vibrations' alone.", "Wavevectors q are in the reciprocal axes of the conventional cell.", "The remaining notes are on the crystal's structure and ground state.", "Without a U, the gap in r²SCAN+rVV10 of a compound with moments on an open d shell can be several times too narrow.", "r²SCAN+rVV10 can choose the wrong magnetic order, or give one to a crystal that really has none."], "caution": "Some of these results are doubtful; see the notes after them.", "structure": {"cell": {"a": 8.14, "b": 13.801, "c": 6.37, "beta": 103.77}, "sites": [["Co", "4e", 0, 0.0543, 0.25], ["H", "8f", 0.0495, 0.2467, 0.0378], ["H", "8f", 0.1128, 0.2165, 0.695], ["H", "8f", 0.1267, 0.3922, 0.6164], ["H", "8f", 0.1461, 0.3663, 0.3495], ["C", "8f", 0.0866, 0.2425, 0.5282], ["C", "8f", 0.1697, 0.3389, 0.5154], ["O", "8f", 0.1504, 0.1712, 0.4025], ["Cl", "8f", 0.1772, 0.0589, 0.9861]], "relaxed_in": "r²SCAN+rVV10", "starting_structure": "a measured one from the Crystallography Open Database"}, "values": {"conductivity_W_per_m_K": 0.82, "conductivity_by_axis_W_per_m_K": {"a": 0.59, "b": 0.88, "c": 0.95}, "principal_conductivities_W_per_m_K": [0.59, 0.88, 0.99], "isotopically_pure_conductivity_W_per_m_K": 0.82, "conductivity_in_100_nm_grains_W_per_m_K": 0.79, "conductivity_by_axis_within_one_100_nm_grain_W_per_m_K": {"a": 0.57, "b": 0.84, "c": 0.91}, "frequency_below_which_heat_is_carried_in_100_nm_grains_cm-1": {"50%": 49, "90%": 183}, "percent_of_heat_by_the_lowest_three_branches_in_100_nm_grains": 72, "lattice_thermal_diffusivity_mm2_per_s": 0.49, "isochoric_heat_capacity_MJ_per_m3_K": 1.67, "heat_carriers": {"median_free_path_nm": 3.6, "median_speed_km_per_s": 2.2, "median_lifetime_ps": 1.6, "percent_of_heat_capacity_that_carries_half_the_heat": 1.6}, "frequency_below_which_heat_is_carried_cm-1": {"50%": 47, "90%": 175}, "percent_of_heat_by_frequency_cm-1": {"0 to 50": 53, "50 to 100": 26, "100 to 150": 8, "150 to 200": 4, "200 to 250": 3, "250 to 300": 1, "over 300": 5}, "percent_of_heat_by_branch": {"1": 25, "2": 23, "3": 26, "4": 3, "5": 2, "6": 2, "7 to 102": 20}, "modes_that_carry_the_most_heat": [{"branch": 3, "at": "q = (0, 1/3, 0)", "equivalent_wavevectors": 2, "frequency_cm-1": 39, "speed_km_per_s": 4.7, "lifetime_ps": 4.6, "percent_of_heat": 5.1}, {"branch": 1, "at": "q = (1/5, 0, 0)", "equivalent_wavevectors": 2, "frequency_cm-1": 10, "speed_km_per_s": 3.8, "lifetime_ps": 6.2, "percent_of_heat": 4.6}, {"branch": 3, "at": "q = (1/5, 1/3, 0)", "equivalent_wavevectors": 4, "frequency_cm-1": 47, "speed_km_per_s": 3.6, "lifetime_ps": 2.1, "percent_of_heat": 2.6}, {"branch": 3, "at": "q = (1/5, 0, 0)", "equivalent_wavevectors": 2, "frequency_cm-1": 26, "speed_km_per_s": 3.1, "lifetime_ps": 5.0, "percent_of_heat": 2.6}, {"branch": 2, "at": "q = (0, 1/3, 1/5)", "equivalent_wavevectors": 4, "frequency_cm-1": 38, "speed_km_per_s": 2.7, "lifetime_ps": 2.7, "percent_of_heat": 2.2}, {"branch": 3, "at": "q = (1/5, 0, −1/5)", "equivalent_wavevectors": 2, "frequency_cm-1": 52, "speed_km_per_s": 4.0, "lifetime_ps": 2.1, "percent_of_heat": 2.1}, {"branch": 2, "at": "q = (1/5, 1/3, 0)", "equivalent_wavevectors": 4, "frequency_cm-1": 28, "speed_km_per_s": 2.3, "lifetime_ps": 4.3, "percent_of_heat": 2.0}, {"branch": 3, "at": "q = (0, 0, 1/5)", "equivalent_wavevectors": 2, "frequency_cm-1": 45, "speed_km_per_s": 3.8, "lifetime_ps": 1.9, "percent_of_heat": 1.9}], "heat_capacity_weighted_anharmonic_linewidth_percent_of_frequency": 6.5, "that_linewidth_without_four_phonon_scattering_percent": 3.1, "cubic_forces_at_classical_thermal_displacements_percent_of_harmonic": 12, "four_phonon_percent_of_heat_carrying_phonons_scattering": 42, "tunnelling_percent_of_conductivity": 40}, "ground_state": {"method": "r²SCAN+rVV10", "program": "dft", "energy_above_hull_meV_per_atom": 171, "magnetic_order": "ferromagnetic", "kind_of_order_is_decided_in_this_method": false}, "notes_on_the_results": {"notes": ["The isotopes' scattering is by Tamura's formula, with each atom's density of modes from our own sum over 9,803 wavevectors, in place of phono3py's widths.", "The four-phonon rates are our own sum of the golden rule. Beside the quartic constants, their amplitude has the cubic ones in second order, which cancel much of the quartic term where stiff bonds swing. Here four-phonon scattering still gives much of the mean linewidth. Small errors in the fitted constants can spoil that cancellation, so the linewidth may be too high, and the conductivity too low.", "Resonances, which the three-phonon rates already count, are subtracted from the four-phonon ones, and a rate that then falls below zero is set to zero.", "The direction of the lowest principal value lies 4° from a.", "The conductivity along b may not be converged, since the mesh of phonons has no more wavevectors along b than the coarser one that checks it.", "The conductivity would be 54% higher without four-phonon scattering, and unchanged in the relaxation-time approximation.", "Our own correction for the longest sound waves, which phono3py's mesh samples poorly, gives 10% of the conductivity.", "The grains' walls are taken to scatter every phonon. The conductivity in grains includes 0.32 W/(m K) of tunnelling, which was calculated again with the walls' scattering added to the modes' widths. The values by axis within one grain include tunnelling.", "Tunnelling isn't calculated again for the mean values without four-phonon scattering and with one isotope of each element, but is held at 0.32 W/(m K).", "By the fitted force constants, the lowest optical mode at Γ is 76 cm⁻¹, with 37% of its kinetic energy on C (19% on C1 and 18% on C2), 29% on Cl and 23% on O; and the lowest mode of the waves that double the cell, at q = (1/2, 1/2, 0), is 28 cm⁻¹, moving the atoms mostly along c, with 36% of its kinetic energy on Cl, 34% on Co, 14% on C and 13% on O. Under 40 cm⁻¹ the fit can be off by tens of cm⁻¹, and can hide a weak instability. A mode can be low because its atoms are heavy, so these shares needn't show which atom is held most loosely.", "At 300 K its phonons are strongly damped. Heat then also shifts their frequencies, which is left out, and can change the value by a third or more.", "A separate calculation of its harmonic spectrum, by frozen waves, found no imaginary mode at its own wavevectors.", "The remaining notes are on the crystal's structure and ground state.", "The magnetic order is undecided, since the lowest states are too close to rank with confidence."]}, "run_times": {"this_property": ["Drawing of randomly displaced supercells: 6 s on 4 vCPUs (AMD EPYC).", "r²SCAN+rVV10 single point, 74 runs (spin-polarised): from 28 s (102 atoms, 4 k-points) to 3.5 min (170 atoms, 9 k-points) on 16 vCPUs (AMD EPYC), summing to 1.8 h.", "PBEsol+U single point, 2 runs (34 atoms, 30 k-points, spin-polarised): 8 to 18 s each on 4 vCPUs (AMD EPYC).", "PBEsol+U single point (34 atoms, 120 k-points, spin-polarised): 18 s on 16 vCPUs (AMD EPYC).", "PBEsol+U search for the lowest filling of the orbitals (34 atoms, 12 k-points, spin-polarised, light settings): 50 s on 4 vCPUs (AMD EPYC).", "PBEsol+U relaxation (34 atoms, 30 k-points, spin-polarised, 10 steps): 24 s on 16 vCPUs (AMD EPYC).", "PBEsol+U single point with band energies, 3 runs (34 atoms, 120 k-points, spin-polarised): from 17 s (bands at 17 k-points) to 28 s (bands at 79 k-points) on 16 vCPUs (AMD EPYC), summing to 68 s.", "PBEsol+U DFPT permittivity and Born charges with their ground state (34 atoms, 40 k-points, 96-point k-mesh for the field's response in a reduced basis, spin-polarised): 3.7 min on 16 vCPUs (AMD EPYC).", "phono3py and our own script, phonon Boltzmann transport with three-phonon scattering and randomly sampled four-phonon processes, after a fit of force constants to given forces (34 atoms, 150 three-phonon q-points): 28 min on 16 vCPUs (AMD EPYC).", "Together these used 38 vCPU-hours."]}}